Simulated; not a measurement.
{"formula": "SrSc4Ag5", "space_group": "P4/mmm", "property": "optical response and colour of a metal", "method": {"name": "r²SCAN", "program": "dft", "known_error": "In our tests on 21 metals, its reflectance near 633 nm missed the measured one by 4 percentage points in the median, but by 19 to 28 in copper, TiN and AuAl₂, and in an earlier test by 38 in VN."}, "notes": ["The spectrum is that of independent particles, without local fields or spin–orbit coupling. The free electrons' damping isn't calculated, but taken as 0.1 eV. The transitions between bands are smeared by 0.1 eV, and their lifetimes, which would smooth peaks and dips, are left out.", "A reflectance is a flat surface's at normal incidence, and the colour is that of its mirror reflection in daylight. They and ε are means over polarisations. The film is free-standing and has that mean ε, and the sunlight is AM1.5G. The sphere is far smaller than the wavelength, and a value for a range is a mean over photon energy.", "r²SCAN puts the filled d bands of Ag too high, so any transitions from them begin too low, in a true metal by some tenths of an eV.", "The lowest plasmon is taken as the first energy at which ε₁ rises through zero with an ε₂ under 2, or under 5 if that zero is sharp. The strongest peak of energy loss can lie far higher. Over 8 eV ε₁ often grazes zero, so the plasmon can be many eV wide, and another zero could have counted. Its energy hasn't been tested against measurement."], "values": {"unscreened_plasma_energy_of_free_electrons_eV": 4.18, "least_unscreened_plasma_energy_over_polarisations_eV": 2.76, "polarisation_of_plasmon_and_onset": "across c", "lowest_plasmon_eV": 10.85, "interband_onset_eV": null, "reflectance_percent": {"450 nm": 37, "550 nm": 39, "633 nm": 46, "650 nm": 47}, "permittivity_at_633_nm": {"ε1": -2.4, "ε2": 8.2}, "interband_ε2": {"0.5 eV": 94, "0.75 eV": 28, "1 eV": 11, "1.25 eV": 9.2, "1.5 eV": 8.0, "2 eV": 8.0, "3 eV": 7.9, "5 eV": 4.8}, "plasmonic_quality_−ε1/ε2_at_633_nm": 0.29, "colour_CIELAB": {"L*": 70, "a*": 5, "b*": 4, "C*": 6}, "sunlight_absorbed_by_an_opaque_piece_percent": 40, "daylight_through_a_10_nm_film_percent": 48, "width_of_hyperbolic_range_eV": 0.0, "absorption_of_a_small_sphere_in_water_um2_per_um3": {"400 to 700 nm": 29, "700 to 1350 nm": 9.8}, "mean_interband_ε2_from_800_to_2500_nm": 22}, "structure": {"cell": {"a": 3.488, "c": 17.637}, "sites": [["Sr", "1a", 0, 0, 0], ["Sc", "2g", 0, 0, 0.2156], ["Sc", "2g", 0, 0, 0.4052], ["Ag", "1d", 0.5, 0.5, 0.5], ["Ag", "2h", 0.5, 0.5, 0.1302], ["Ag", "2h", 0.5, 0.5, 0.3106]], "relaxed_in": "r²SCAN", "starting_structure": "a calculated one from the Alexandria database"}, "ground_state": {"method": "r²SCAN", "program": "dft", "energy_above_hull_meV_per_atom": 36, "magnetic_order": "none"}, "notes_on_the_results": {"notes": ["The free electrons' plasma energy is 4.18 eV (4.7 across c and 2.8 along c). The plasmon is given for light polarised across c, where the crystal conducts best. That polarisation's ε₁ first rises through zero at 2.72 eV, but with an ε₂ of 7.5 that is too damped to count as a plasmon. The lowest zero that is sharp, or has little loss, is the plasmon at 10.85 eV.", "Up to 8 eV, the mean ε₂ of the transitions between bands has a local peak of 8.4 at 6.2 eV. For light polarised across c, the ε₂ of the transitions between bands is already over 1 at 0.3 eV, the lowest energy that is looked at, so no onset is given. A clear window, in which it stays under 1 just above the plasmon, is looked for only where the plasmon lies under 5 eV.", "At 633 nm, depending on the polarisation, it reflects 45% across c and 49% along c, a contrast of 4 points.", "Between 0.5 and 5 eV, a small sphere of it in water absorbs with its most prominent peak at 3.72 eV, where its cross-section for each volume is 58 μm² per μm³ and ε is −0.42 + 4.4i. The sphere's plasmon needs ε₁ near −3.5 and a small ε₂.", "From 2.93 eV to 3.41 eV, ε₁ is negative for one polarisation and positive for another, and that is the widest of several such stretches. But to count as hyperbolic it has to be larger in size than ε₂ in both, and no such range is 0.05 eV wide. Within that stretch it comes nearest at 2.99 eV, where ε is −0.41 + 8.2i across c and 0.34 + 7.6i along c."]}, "run_times": {"this_property": ["r²SCAN single point with independent-particle optics (10 atoms, 324 k-points, 162-point k-mesh for the optics, 166 bands, k·p interpolation between the k-points): 76 s on 4 vCPUs (Intel Xeon)."]}}